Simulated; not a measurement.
{"formula": "NaLuTe2", "space_group": "P-3m1", "property": "spin–orbit splittings at the band edges", "method": {"name": "r²SCAN with spin–orbit coupling", "program": "dft", "known_error": "In our tests on 11 semiconductors with no atom heavier than tellurium, r²SCAN's split-off energies were typically 5% under the measured ones (in Carrier and Wei, arXiv:cond-mat/0403409), while its gaps are usually too narrow, and its spin splittings have had only one test against measurement (Sakano et al., arXiv:1205.3005)."}, "notes": ["The bands, and so the gap, were made self-consistent with spin–orbit coupling, with no atom moved.", "The crystal has an inversion, which with time reversal keeps every level twofold, so no band's spins are split.", "The remaining notes are on the crystal's structure and ground state.", "The gap in r²SCAN+rVV10 is typically 20 to 30% too narrow, by our tests.", "With spin–orbit coupling a gap in r²SCAN+rVV10 is usually too narrow, so it needn't be nearer the real one than the gap without."], "caution": "Some of these results are doubtful; see the notes after them.", "values": {"r²SCAN_gap_without_the_coupling_eV": 1.55, "r²SCAN_gap_with_the_coupling_eV": 1.25, "valence_top_at": "Γ", "conduction_bottom_at": "L", "valence_spin_splitting_meV": 0, "valence_spin_splitting_coefficient_α_eV_Å": 0, "conduction_spin_splitting_meV": 0, "conduction_spin_splitting_coefficient_α_eV_Å": 0}, "structure": {"cell": {"a": 4.291, "c": 7.577}, "sites": [["Na", "1a", 0, 0, 0], ["Lu", "1b", 0, 0, 0.5], ["Te", "2d", "1/3", "2/3", 0.2708]], "relaxed_in": "r²SCAN+rVV10", "starting_structure": "a calculated one from the Alexandria database"}, "ground_state": {"method": "r²SCAN+rVV10", "program": "dft", "energy_above_hull_meV_per_atom": 10, "magnetic_order": "none"}, "notes_on_the_results": {"notes": ["Without the coupling, the valence edge at Γ has three levels within 502 meV. With it, the second pair of levels there lies 297 meV lower than the first, and the third 1.18 eV lower. The closest fit to one threefold level has a split-off energy of 935 meV. That doesn't count as a value, since levels so far apart may be unrelated, and fit by chance.", "Without the coupling, the conduction edge isn't a threefold level that lies clear of the other bands, so it gets no split-off energy.", "The remaining notes are on the crystal's structure and ground state.", "The crystal lies 10 meV per atom above another structure of this formula, one built by analogy with a form of NaSmTe₂, in space group R-3m."]}, "run_times": {"this_property": ["r²SCAN single point, 2 runs (4 atoms): 8 s (81 k-points) and 10 s (375 k-points) on 4 vCPUs (Intel Xeon).", "r²SCAN single point with band energies, 2 runs (4 atoms, 81 k-points): 9 s (bands at 44 k-points) and 10 s (bands at 69 k-points) on 4 vCPUs (Intel Xeon).", "r²SCAN+SOC single point with band energies (4 atoms, 81 k-points, with a search for the band edges over many further k-points): 3 s on 16 vCPUs (Intel Xeon).", "Together these used 3.3 vCPU-minutes."]}}